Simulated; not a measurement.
{"formula": "HfNb3Cr8", "space_group": "P3m1", "property": "Bader charges", "method": {"name": "r²SCAN, with Bader's analysis of the density", "program": "our DFT code", "known_error": "In our tests on over 100 crystals, our DFT code's and VASP's mean charges of an element differed by 0.01 e in the median, and by about 0.3 e at most, in perchlorates, where our DFT code's match a calculation with all the electrons."}, "notes": ["Sites are numbered by element in the order of the structure's list, and are given only where an element's atoms differ by 0.05 e or more.", "A Bader charge is not an oxidation state: in a salt it's usually smaller, and in an alloy it also counts how the atoms share the space.", "Our own script averages the atoms' charges, and gives any maximum of the density on a bond between two like atoms of a non-metal or metalloid to those atoms.", "Electrons between the atoms, as in an electride, count as an atom's unless the density has a maximum there.", "The values leave out spin–orbit coupling.", "The remaining notes are on the crystal's structure and ground state.", "r²SCAN puts the magnetic metals Cr, Fe and Co too low in energy beside many of their compounds, so one that has been made can seem unstable, most of all where that element is among its competing phases."], "caution": "The crystal's structure or ground state is in some doubt; see the notes after the results.", "structure": {"cell": {"a": 4.904, "c": 8.083}, "sites": [["Hf", "1a", 0, 0, 0], ["Nb", "1a", 0, 0, 0.3802], ["Nb", "1b", "1/3", "2/3", 0.4986], ["Nb", "1b", "1/3", "2/3", 0.8768], ["Cr", "1c", "2/3", "1/3", 0.4396], ["Cr", "1c", "2/3", "1/3", 0.9378], ["Cr", "3d", 0.4974, 0.5026, 0.1911], ["Cr", "3d", 0.836, 0.164, 0.6867]], "relaxed_in": "r²SCAN", "starting_structure": "a calculated one from the Alexandria database"}, "values": {"mean_charges_e": {"Hf": 1.33, "Nb": 0.74, "Cr": -0.44}, "charges_of_unlike_sites_e": {"Nb1": 0.75, "Nb2": 0.77, "Nb3": 0.69, "Cr1": -0.4, "Cr2": -0.49, "Cr3": -0.46, "Cr4": -0.42}, "mean_basin_volumes_Å3": {"Hf": 13.5, "Nb": 15.2, "Cr": 13.7}}, "ground_state": {"method": "r²SCAN", "program": "our DFT code", "energy_above_hull_meV_per_atom": 144, "magnetic_order": "ferrimagnetic"}, "notes_on_the_results": {"notes": ["The remaining notes are on the crystal's structure and ground state.", "DFT often gives a metal weak moments that the real one lacks, so this one's may not be real."]}, "run_times": {"this_property": ["Our DFT code, r²SCAN single point with Bader charges (12 atoms, 600 k-points, spin-polarised): 69 s on 16 vCPUs (AMD EPYC)."]}}